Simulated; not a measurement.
{"material": "amorphous SiO₂/largely crystalline HfO₂ with an oxide layer of 75% Ga and 25% Ti", "family": "dipole layers between amorphous silica and largely crystalline hafnia", "design": {"dopant": "Ga", "codopant": "Ti", "share": 25}, "added_cations_1e14_per_cm2": {"Ga": 5.44, "Ti": 1.81}, "method": "Learned potentials made this structure. NEP89 quenched the two films, and PET-MAD relaxed them, and then, with every mass set to 25 u, melted the middle of the stack at 5000 K, held it at 3200 K for 4.5 ps, cooled it to 1400 K in 9 ps and then to 100 K, and relaxed it. r²SCAN at 500 eV (PAW, Γ point, dipole correction) then relaxed it for up to 12 steps, towards 0.12 eV/Å. Atoms tagged 0 stayed where the potentials put them, and those tagged 2 moved as one body. The undoped stacks' and crystalline oxides' values were calculated beforehand in the DFT code, with the same PAW files. A threshold shift is the vacuum step of a blank, which is the same stack with a layer of HfO₂, less this stack's.", "check_against_measurements": "This method missed its check: for six elements, differences between mean shifts were 0.32 V off, where 0.25 was allowed and predicting no change gives 0.44. That supports a large change's direction, and not its size. The other quantities are unchecked. No measured shift was compared for Ga. Measured with Ti alone, in other stacks: about +0.25 V for 1 nm of its oxide (Maeng et al., Applied Physics Letters 96, 082905, 2010).", "limits": "There is no silicon channel, gate metal or fixed charge, and the layer was put at the interface by hand. The potentials have no explicit long-range electrostatics. PET-MAD's energies favour large dipoles more than r²SCAN's do, so it probably exaggerates differences between layers. The slab's free faces can set its gap. The melt's height is fixed by an assumed volume for each oxide, which the added thickness mostly repeats.", "note": "This is one small glass. Its step scatters from glass to glass by 0.6 to 1.2 V, depending on the layer, so only the mean of many is a prediction. A state's shares are as the DFT code divides it among the atoms, and another division would give other shares.", "zero_of_the_shifts": "The blank only adds HfO₂ to HfO₂, which should shift nothing, yet its vacuum step lies 0.26 ± 0.05 V from that of the stack with no layer, for an unknown cause. So the zero of these shifts is unsure by about that much, and those from the blank were mostly more negative than the measured ones.", "threshold_shift_of_all_cells_V": {"mean": 0.077, "standard_error": 0.066, "cells": 128, "mean_from_the_stack_with_no_layer": 0.342}, "r2SCAN": {"vacuum_step_hafnia_less_silica_eV": -1.969, "slab_gap_eV": 3.405, "highest_filled_state_shares": {"O": 0.95, "Si": 0.03, "Hf": 0.0, "Ti": 0.0, "Ga": 0.02}, "lowest_empty_state_shares": {"O": 0.2, "Si": 0.0, "Hf": 0.04, "Ti": 0.73, "Ga": 0.02}, "threshold_shift_V": 0.274, "largest_force_left_eV_per_angstrom": 0.109, "dopants": {"Ga": {"effective_coordination_number": 4.09, "oxygen_bond_angstrom": 1.862, "share_of_its_oxygens_on_Si": 0.5, "share_of_its_oxygens_on_Hf": 0.59}, "Ti": {"effective_coordination_number": 4.7, "oxygen_bond_angstrom": 1.885, "share_of_its_oxygens_on_Si": 0.2, "share_of_its_oxygens_on_Hf": 0.8}}, "Si_O_Si_bridges": 42, "oxygens_on_one_Si": 12, "O_O_bonds": 0}, "structure_from_the_learned_potentials": {"cell_angstrom": [10.5, 10.5, 29.0], "elements": "O O O O O Si Si O O O O O O O Si O O Si O O O Si Si Si Si O O Si O O O Si O Si O O O O O O O Si O O O Si O Si O O Si Si O O Si O Si O O Si Si O O O Si O Si O O Si O Si O O O O Hf Hf O Hf Hf O O O O O O O O Hf O O Hf Hf O Hf O Hf Hf O O O Hf O Hf Hf O Hf O Hf O O O O Hf O Hf Hf O Hf O Hf O Hf O O O O O O O O O O O O O O O Hf Hf Hf O O Ti O O O Ga O Ti Ga O O O O O O Ga Ga O O Ga Ga O", "tags": "000100001100000111100001011101001111100100100110101111101101001110011110211212212211111222212122211111211222112122121222111211122212112221212112111111111111111111111", "positions_angstrom": [[8.595, 2.858, 5.407], [7.49, 2.323, 7.717], [4.572, 2.184, 8.001], [4.406, 5.013, 12.757], [8.938, 7.068, 8.658], [7.246, 3.088, 6.308], [4.482, 1.883, 6.412], [7.182, 4.684, 6.59], [8.855, 6.646, 13.347], [4.446, 0.142, 9.703], [0.291, 10.341, 8.071], [3.583, 8.041, 5.955], [9.866, 8.601, 6.365], [5.073, 6.066, 6.519], [10.054, 2.414, 6.009], [9.96, 4.78, 11.783], [2.06, 6.189, 12.615], [4.568, 1.723, 9.571], [3.204, 2.312, 10.18], [5.875, 2.416, 5.728], [7.478, 7.368, 6.556], [3.532, 6.531, 6.559], [8.811, 2.454, 8.639], [4.718, 1.651, 14.441], [6.568, 6.095, 7.093], [8.95, 3.834, 9.5], [2.255, 9.21, 10.559], [1.923, 2.4, 11.145], [2.935, 6.519, 8.079], [3.195, 5.134, 10.355], [10.207, 0.818, 5.671], [3.209, 9.513, 6.542], [3.24, 1.292, 15.048], [10.266, 9.655, 13.938], [0.762, 9.13, 12.723], [0.678, 2.953, 10.303], [8.912, 1.127, 9.535], [2.65, 5.409, 5.745], [6.499, 6.269, 8.714], [5.856, 1.986, 10.58], [4.184, 0.282, 6.167], [2.167, 3.931, 6.286], [0.774, 5.466, 9.561], [8.343, 9.506, 8.184], [10.048, 2.59, 7.619], [7.648, 6.843, 9.72], [1.437, 0.929, 11.658], [9.527, 10.202, 9.081], [7.868, 5.85, 10.943], [0.786, 3.398, 5.583], [2.992, 4.976, 11.996], [1.026, 9.902, 11.29], [10.158, 9.621, 10.457], [4.566, 8.195, 10.358], [10.321, 4.329, 10.264], [2.064, 4.099, 7.92], [3.601, 9.292, 9.677], [5.564, 2.836, 15.174], [1.741, 9.798, 5.947], [8.559, 5.412, 12.349], [8.673, 8.107, 7.389], [3.147, 9.31, 8.145], [1.184, 6.312, 15.956], [5.658, 7.672, 12.769], [5.816, 8.496, 11.392], [3.262, 2.797, 5.881], [2.335, 5.307, 8.991], [7.136, 8.193, 10.471], [5.898, 10.058, 11.807], [5.98, 1.164, 12.014], [10.457, 8.357, 14.929], [0.245, 10.005, 6.481], [3.954, 2.722, 23.527], [5.228, 2.686, 20.016], [2.841, 9.861, 19.322], [1.512, 2.721, 23.587], [9.314, 0.977, 19.425], [2.662, 4.47, 23.162], [9.162, 7.97, 21.573], [1.192, 9.445, 18.329], [0.073, 6.22, 22.063], [9.202, 9.725, 23.523], [4.846, 6.228, 19.919], [2.466, 7.653, 18.102], [7.652, 4.272, 13.047], [5.305, 9.693, 19.895], [2.902, 2.481, 19.051], [9.202, 2.725, 23.525], [6.76, 2.722, 23.58], [2.661, 0.97, 23.16], [6.442, 0.973, 21.762], [10.053, 6.282, 20.028], [7.908, 4.472, 23.154], [4.247, 4.33, 19.34], [1.512, 9.719, 23.586], [0.075, 2.722, 22.057], [9.164, 0.978, 21.569], [1.209, 3.103, 18.158], [4.2, 0.937, 19.456], [8.088, 10.002, 18.786], [2.669, 4.769, 18.029], [8.512, 6.622, 16.252], [2.661, 7.969, 23.163], [5.491, 1.069, 17.867], [1.712, 7.299, 14.19], [5.323, 6.223, 22.053], [6.437, 4.473, 21.763], [7.908, 7.971, 23.155], [7.85, 5.898, 18.87], [6.653, 5.982, 17.138], [3.914, 0.973, 21.575], [10.153, 7.958, 17.97], [6.761, 6.223, 23.578], [3.954, 9.725, 23.532], [8.737, 7.875, 19.394], [3.913, 7.976, 21.576], [4.367, 8.064, 19.035], [7.911, 0.973, 23.152], [1.19, 0.971, 21.771], [0.077, 9.72, 22.056], [4.605, 9.176, 17.145], [6.802, 2.567, 17.233], [10.437, 2.843, 19.909], [5.324, 2.722, 22.054], [8.682, 9.557, 13.63], [6.118, 5.856, 15.083], [1.212, 2.802, 16.287], [1.188, 4.473, 21.776], [1.514, 6.22, 23.593], [3.957, 6.223, 23.529], [10.343, 9.626, 19.943], [6.762, 9.723, 23.581], [0.369, 0.95, 18.181], [2.018, 10.202, 16.584], [9.159, 4.478, 21.57], [3.91, 4.476, 21.573], [9.202, 6.222, 23.534], [6.738, 7.932, 18.256], [1.19, 7.966, 21.774], [6.62, 9.797, 17.32], [5.323, 9.723, 22.057], [9.122, 4.526, 19.505], [10.34, 4.696, 17.909], [6.439, 7.973, 21.764], [3.683, 9.89, 15.676], [8.127, 2.605, 18.777], [7.623, 4.117, 16.277], [2.277, 3.515, 12.273], [1.413, 1.213, 15.568], [5.682, 4.24, 17.936], [2.922, 6.263, 16.92], [8.474, 7.755, 14.74], [3.414, 6.457, 15.038], [2.976, 8.863, 14.44], [7.157, 1.358, 13.118], [7.586, 0.938, 16.239], [5.347, 0.18, 14.927], [0.165, 0.6, 14.458], [7.357, 0.118, 14.497], [10.167, 6.329, 16.973], [4.64, 1.704, 12.838], [7.227, 8.926, 15.572], [6.814, 4.178, 14.594], [4.89, 6.403, 13.82], [4.664, 6.587, 17.397]]}, "structure_after_r2SCAN": {"cell_angstrom": [10.5, 10.5, 29.0], "elements": "O O O O O Si Si O O O O O O O Si O O Si O O O Si Si Si Si O O Si O O O Si O Si O O O O O O O Si O O O Si O Si O O Si Si O O Si O Si O O Si Si O O O Si O Si O O Si O Si O O O O Hf Hf O Hf Hf O O O O O O O O Hf O O Hf Hf O Hf O Hf Hf O O O Hf O Hf Hf O Hf O Hf O O O O Hf O Hf Hf O Hf O Hf O Hf O O O O O O O O O O O O O O O Hf Hf Hf O O Ti O O O Ga O Ti Ga O O O O O O Ga Ga O O Ga Ga O", "tags": "000100001100000111100001011101001111100100100110101111101101001110011110211212212211111222212122211111211222112122121222111211122212112221212112111111111111111111111", "positions_angstrom": [[8.595, 2.858, 5.407], [7.49, 2.323, 7.717], [4.572, 2.184, 8.001], [4.485, 4.986, 12.658], [8.938, 7.068, 8.658], [7.246, 3.088, 6.308], [4.482, 1.883, 6.412], [7.182, 4.684, 6.59], [8.932, 6.619, 13.238], [4.521, 0.124, 9.673], [0.291, 10.341, 8.071], [3.583, 8.041, 5.955], [9.866, 8.601, 6.365], [5.073, 6.066, 6.519], [10.054, 2.414, 6.009], [10.037, 4.746, 11.752], [2.123, 6.168, 12.485], [4.624, 1.708, 9.545], [3.278, 2.267, 10.206], [5.875, 2.416, 5.728], [7.478, 7.368, 6.556], [3.532, 6.531, 6.559], [8.811, 2.454, 8.639], [4.8, 1.64, 14.291], [6.568, 6.095, 7.093], [8.983, 3.823, 9.502], [2.322, 9.21, 10.542], [1.973, 2.383, 11.123], [2.935, 6.519, 8.079], [3.236, 5.065, 10.304], [10.207, 0.818, 5.671], [3.209, 9.513, 6.542], [3.333, 1.25, 14.879], [10.293, 9.62, 13.832], [0.821, 9.085, 12.649], [0.76, 2.953, 10.245], [8.92, 1.128, 9.542], [2.65, 5.409, 5.745], [6.499, 6.269, 8.714], [5.968, 1.986, 10.465], [4.184, 0.282, 6.167], [2.167, 3.931, 6.286], [0.785, 5.488, 9.553], [8.343, 9.506, 8.184], [10.048, 2.59, 7.619], [7.666, 6.827, 9.698], [1.454, 0.919, 11.63], [9.527, 10.202, 9.081], [7.91, 5.814, 10.888], [0.786, 3.398, 5.583], [3.054, 4.928, 11.936], [1.073, 9.894, 11.233], [10.19, 9.614, 10.438], [4.629, 8.197, 10.341], [10.372, 4.307, 10.231], [2.064, 4.099, 7.92], [3.66, 9.286, 9.653], [5.624, 2.816, 15.05], [1.741, 9.798, 5.947], [8.628, 5.373, 12.268], [8.673, 8.107, 7.389], [3.147, 9.31, 8.145], [1.256, 6.264, 15.722], [5.758, 7.701, 12.73], [5.891, 8.514, 11.347], [3.262, 2.797, 5.881], [2.335, 5.307, 8.991], [7.206, 8.19, 10.446], [6.006, 10.076, 11.746], [6.097, 1.185, 11.901], [10.492, 8.333, 14.824], [0.245, 10.005, 6.481], [4.069, 2.656, 23.246], [5.315, 2.62, 19.747], [2.92, 9.81, 19.073], [1.628, 2.656, 23.306], [9.428, 0.915, 19.145], [2.777, 4.405, 22.881], [9.277, 7.905, 21.292], [1.288, 9.387, 18.06], [0.189, 6.154, 21.782], [9.318, 9.66, 23.242], [4.947, 6.16, 19.666], [2.536, 7.61, 17.867], [7.724, 4.223, 12.928], [5.41, 9.64, 19.615], [3.006, 2.414, 18.739], [9.317, 2.659, 23.244], [6.876, 2.657, 23.299], [2.776, 0.905, 22.88], [6.557, 0.908, 21.481], [10.188, 6.206, 19.754], [8.023, 4.407, 22.873], [4.32, 4.266, 19.083], [1.628, 9.653, 23.305], [0.19, 2.657, 21.776], [9.28, 0.913, 21.288], [1.313, 3.075, 17.872], [4.276, 0.879, 19.185], [8.198, 9.92, 18.562], [2.727, 4.731, 17.813], [8.558, 6.584, 16.083], [2.776, 7.904, 22.882], [5.568, 1.016, 17.616], [1.766, 7.322, 13.999], [5.439, 6.157, 21.772], [6.553, 4.408, 21.482], [8.024, 7.906, 22.874], [7.942, 5.845, 18.677], [6.714, 5.942, 16.958], [4.029, 0.908, 21.294], [10.246, 7.898, 17.722], [6.877, 6.158, 23.298], [4.07, 9.66, 23.252], [8.833, 7.794, 19.14], [4.028, 7.911, 21.295], [4.445, 8.001, 18.8], [8.026, 0.908, 22.872], [1.305, 0.906, 21.49], [0.192, 9.655, 21.775], [4.685, 9.117, 16.917], [6.9, 2.522, 17.054], [10.566, 2.777, 19.633], [5.439, 2.657, 21.773], [8.729, 9.528, 13.457], [6.186, 5.805, 14.934], [1.338, 2.794, 16.006], [1.303, 4.408, 21.495], [1.63, 6.154, 23.312], [4.072, 6.157, 23.248], [10.477, 9.593, 19.676], [6.878, 9.658, 23.3], [0.45, 0.898, 17.868], [2.114, 10.132, 16.328], [9.274, 4.413, 21.289], [4.026, 4.411, 21.292], [9.318, 6.156, 23.253], [6.8, 7.867, 18.046], [1.305, 7.901, 21.493], [6.696, 9.75, 17.137], [5.438, 9.658, 21.776], [9.224, 4.458, 19.232], [10.41, 4.63, 17.626], [6.555, 7.908, 21.483], [3.794, 9.837, 15.441], [8.219, 2.55, 18.592], [7.742, 4.058, 16.11], [2.322, 3.488, 12.265], [1.506, 1.169, 15.36], [5.765, 4.193, 17.715], [2.984, 6.23, 16.696], [8.497, 7.729, 14.588], [3.482, 6.497, 14.858], [3.091, 8.856, 14.169], [7.27, 1.397, 12.999], [7.702, 0.903, 16.073], [5.449, 0.168, 14.74], [0.177, 0.569, 14.346], [7.449, 0.116, 14.336], [10.235, 6.272, 16.712], [4.743, 1.724, 12.694], [7.282, 8.896, 15.406], [6.883, 4.126, 14.458], [4.967, 6.394, 13.688], [4.726, 6.536, 17.187]]}, "run_times": ["melt and quench of 2 cells with the learned potential PET-MAD, 64 runs (165 atoms): 2,139 to 5,651 s each on 4 vCPUs (AMD EPYC, Intel Xeon).", "r²SCAN relaxation, 128 runs (165 atoms): 107 to 778 s each on 16 vCPUs (AMD EPYC, Intel Xeon).", "HSE06 single point, 4 runs (165 atoms): 545 to 797 s each on 16 vCPUs (AMD EPYC)."]}